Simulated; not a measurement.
{"formula": "CoZrSbO6", "space_group": "P4_2nm", "property": "dielectric response", "method": {"name": "r²SCAN+U (U = 2.3 eV on Co) finite displacements for the vibrations and the Born charges, by forces and Berry phases, and HSE06 perturbation theory for the electronic permittivity, at 0 K, in its magnetic order and averaged over that order's domains", "program": "dft", "known_error": "In our tests of this method on magnetic insulators in which HSE06 gave a value, most of them with a U, the electronic permittivity was typically 5% from the measured one (12 crystals, whose mean errors reached 10%), and the static one typically 7% (15, many measured at room temperature, whose mean errors reached 21%)."}, "notes": ["Perturbation theory here doesn't take r²SCAN with spin, so the electronic permittivity is HSE06's, on the same structure.", "The indices and the reflectance, at normal incidence, hold well below the gap and above the vibrations, and the polarisability is by Clausius and Mossotti's relation. A single permittivity is a mean over directions, and the single index and the reflectance follow from the mean electronic permittivity. The principal indices are listed lowest first, and the birefringence is their spread.", "Tensors have x along a and y in the plane of a and b, and a Born tensor is that of the atom at its site's listed position, with a row for each direction of the field. An element's sites are numbered in the structure's order.", "The listed frequencies are harmonic, at Γ and transverse, with each degenerate set given once. Stability away from Γ wasn't calculated.", "The static permittivity is for a cell that keeps its shape, so it leaves out any part from a piezoelectric strain.", "The values leave out spin–orbit coupling.", "The remaining notes are on the crystal's structure and ground state.", "In our tests on oxides, the gap in r²SCAN with a U missed measured ones by 0.5 eV on average, and was about as often too wide as too narrow.", "r²SCAN+U can choose the wrong magnetic order, or give one to a crystal that really has none."], "caution": "Some of these results are doubtful; see the notes after them.", "values": {"static_permittivity": 31.7, "electronic_permittivity": 4.92, "ionic_permittivity": 26.8, "refractive_index": 2.22, "principal_refractive_indices": [2.198, 2.198, 2.258], "birefringence": 0.06, "reflectance_below_the_gap": 0.143, "electronic_polarisability_Å3_per_formula_unit": 14.1, "static_permittivity_tensor": [[38.4, 0, 0], [0, 38.4, 0], [0, 0, 18.4]], "electronic_permittivity_tensor": [[4.83, 0, 0], [0, 4.83, 0], [0, 0, 5.1]], "born_charges_e": [{"site": "Co", "mean": 4.04, "tensor": [[4.03, -1.11, 0], [-1.11, 4.03, 0], [0, 0, 4.07]]}, {"site": "Zr", "mean": 5.92, "tensor": [[5.76, -0.48, 0], [-0.48, 5.76, 0], [0, 0, 6.24]]}, {"site": "Sb", "mean": 5.47, "tensor": [[5.43, -0.43, 0], [-0.43, 5.43, 0], [0, 0, 5.53]]}, {"site": "O1", "mean": -2.52, "tensor": [[-2.55, -1.1, 0.13], [-1.1, -2.55, 0.13], [0.17, 0.17, -2.47]]}, {"site": "O2", "mean": -2.68, "tensor": [[-2.69, -1.41, -0.08], [-1.41, -2.69, -0.08], [-0.14, -0.14, -2.67]]}, {"site": "O3", "mean": -2.51, "tensor": [[-2.38, -0.99, 0.22], [-0.99, -2.38, 0.22], [0.2, 0.2, -2.78]]}], "infrared_active_frequencies_cm-1": [82, 125, 185, 216, 255, 268, 270, 291, 293, 311, 380, 409, 435, 454, 494, 502, 538, 565, 593, 631, 683, 777], "permittivity_that_each_adds": [5.35, 4.33, 5.11, 2.18, 2.32, 0.03, 0.77, 0.49, 0.55, 0.38, 3.02, 0.0, 0.01, 1.12, 0.03, 0.0, 0.05, 0.43, 0.0, 0.58, 0.0, 0.01], "other_optical_frequencies_cm-1": [122, 148, 189, 240, 247, 281, 326, 374, 402, 479, 500, 621, 647, 677, 796], "highest_polar_longitudinal_frequency_cm-1": 785}, "structure": {"cell": {"a": 4.704, "c": 9.405}, "sites": [["Co", "2a", 0, 0, 0], ["Zr", "2a", 0, 0, 0.3307], ["Sb", "2a", 0, 0, 0.6681], ["O", "4c", 0.1878, 0.1878, 0.832], ["O", "4c", 0.2008, 0.2008, 0.5089], ["O", "4c", 0.2029, 0.2029, 0.1654]], "relaxed_in": "r²SCAN+U (U = 2.3 eV on Co)", "starting_structure": "a calculated one from the Alexandria database"}, "ground_state": {"method": "r²SCAN+U", "program": "dft", "energy_above_hull_meV_per_atom": 79, "magnetic_order": "antiferromagnetic", "kind_of_order_is_decided_in_this_method": false}, "notes_on_the_results": {"notes": ["Of the 26.8 that the ions add to the mean permittivity, 5.35 comes from the vibration at 82 cm⁻¹ (kinetic energy 65% Zr and 20% Sb), 5.11 from that at 185 cm⁻¹ (45% O, 27% Zr and 20% Co) and 4.33 from that at 125 cm⁻¹ (47% Co, 39% Sb and 13% O). The polar vibrations' mean frequency, weighted by what each adds and taken over inverse squares, is 140 cm⁻¹.", "The lowest optical vibration's kinetic energy is 65% Zr and 20% Sb, and the highest one's 98% O.", "Where the gap without exact exchange is narrow or closed, as it is here, HSE06's electronic permittivity can be far off.", "For comparison, the crystal was relaxed again and calculated wholly in PBEsol, with a U of 3.32 eV on Co. Its volume there is the same. Its gap on the k-mesh is then 1.05 eV. That gives a mean electronic permittivity of 6.66 and a static one of 39.9, with the lowest vibration at 74 cm⁻¹. That relaxation, and any run in PBEsol with phonons or Berry phases, count in this record's times, but not in its values."]}, "run_times": {"this_property": ["r²SCAN+U finite-difference Γ-point phonons with their ground state (36 atoms, 32 k-points, spin-polarised): 1.7 h on 16 vCPUs (Intel Xeon).", "r²SCAN+U single point with Berry-phase polarisation, 55 runs (36 atoms, 54 k-points, spin-polarised): 54 s to 2.7 min each on 16 vCPUs, summing to 1.7 h.", "HSE06 single point (36 atoms, 12 k-points, spin-polarised): 13 min on 16 vCPUs (Intel Xeon).", "HSE06 DFPT permittivity and Born charges with their ground state (36 atoms, 12 k-points, further k-points of its own for the field's response, spin-polarised): 18 min on 32 vCPUs (Intel Xeon).", "PBEsol+U single point, 2 runs (36 atoms, 24 k-points, spin-polarised): 25 to 58 s each on 4 vCPUs.", "PBEsol+U single point (36 atoms, 90 k-points, spin-polarised): 42 s on 16 vCPUs (Intel Xeon).", "PBEsol+U search for the lowest filling of the orbitals (36 atoms, 12 k-points, spin-polarised, light settings): 5.5 min on 4 vCPUs (Intel Xeon).", "PBEsol+U relaxation (36 atoms, 24 k-points, spin-polarised, 6 steps): 36 s on 16 vCPUs (Intel Xeon).", "PBEsol+U single point with band energies, 2 runs (36 atoms, 90 k-points, spin-polarised): 59 s (bands at 22 k-points) and 94 s (bands at 67 k-points) on 16 vCPUs (Intel Xeon).", "PBEsol+U DFPT Γ-point phonons, permittivity and Born charges with their ground state (36 atoms, 60 k-points, further k-points of its own for the field's response, spin-polarised): 22 min on 16 vCPUs (Intel Xeon).", "Together these used 74 vCPU-hours."]}}